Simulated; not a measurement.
{"formula": "Ti3NbC2", "space_group": "R-3m", "property": "plasma frequency and Fermi velocity", "method": {"name": "r²SCAN", "program": "Our DFT code and BoltzTraP2 26.3.1", "known_error": "In our tests on 28 metals, its plasma frequencies missed the measured ones by 13% in the median and were mostly too high, most of all in the magnets Fe and FeSn, at 1.7 and 2.6 times the measured."}, "notes": ["BoltzTraP2 interpolated the bands from 146 irreducible k-points. The sums over the Fermi surface are at 300 K, without spin–orbit coupling. The plasma frequency is Drude's, unscreened. All electrons are taken to have one mean free path λ, which isn't calculated. Correlations that make electrons heavier are left out."], "values": {"plasma_frequency_eV": 3.77, "rms_fermi_velocity_1e5_m_per_s": 3.09, "resistivity_times_mean_free_path_1e-16_ohm_m2": 11.8, "lowest_plasma_frequency_eV": 3.65, "highest_plasma_frequency_eV": 3.83, "resistivity_times_mean_free_path_along_best_axis_1e-16_ohm_m2": 11.5, "resistivity_times_mean_free_path_along_worst_axis_1e-16_ohm_m2": 12.6}, "structure": {"cell": {"a": 6.197, "c": 14.549}, "sites": [["Ti", "18h", 0.1658, 0.8342, 0.0784], ["Nb", "6c", 0, 0, 0.2522], ["C", "3a", 0, 0, 0], ["C", "9e", 0.5, 0, 0]], "relaxed_in": "r²SCAN", "starting_structure": "a calculated one from the Alexandria database"}, "ground_state": {"method": "r²SCAN", "program": "our DFT code", "energy_above_hull_meV_per_atom": 79, "magnetic_order": "none"}, "repeats": [{"of": "a sum over the Fermi surface", "report": ["Fermi surface at 300 K, on the structure that our DFT code relaxed, by BoltzTraP2 on VASP's bands in r²SCAN without spin–orbit coupling.", "The plasma frequency is 3.83 eV in the ab plane and 3.65 along c, with a root mean square of 3.77. The root-mean-square velocity is 3.09 × 10⁵ m/s. On its own k-mesh and at 300 K, this sum has 0.77 states per eV and atom at the Fermi level.", "With one mean free path for all electrons, the resistivity times that path is 11.5 × 10⁻¹⁶ Ω m² in the ab plane and 12.6 along c, with a harmonic mean of 11.8.", "Each run chooses its own uniform k-mesh, which here has 1,331 points, so part of any difference from another run may be the mesh's."], "run_times": {"this_calculation": ["BoltzTraP2, band interpolation and Boltzmann transport, 2 runs (12 atoms, 5 bands): 3 s (146 irreducible k-points) and 4 s (65 irreducible k-points) on 4 vCPUs (AMD EPYC)."]}}], "notes_on_the_results": {"notes": ["The plasma frequency is 3.83 eV in the ab plane and 3.65 along c, with a root mean square of 3.77. On their own k-mesh, these sums have 0.77 states per eV and atom at the Fermi level.", "The resistivity times λ is 11.5 × 10⁻¹⁶ Ω m² in the ab plane and 12.6 along c, with a harmonic mean of 11.8."]}, "run_times": {"this_property": ["Our DFT code, r²SCAN single point with band energies (12 atoms, 7×7×7 k-mesh, bands at 65 k-points): 12 s on 4 vCPUs (AMD EPYC).", "Our DFT code, r²SCAN single point with band energies, 2 runs (12 atoms, 7×7×7 k-mesh): 12 s (bands at 146 k-points) and 12 s (bands at 320 k-points) on 16 vCPUs (AMD EPYC).", "BoltzTraP2, band interpolation and Boltzmann transport, 2 runs (12 atoms): 4 s (5 bands, 65 irreducible k-points) and 4 s (6 bands, 146 irreducible k-points) on 4 vCPUs (Intel Xeon).", "Together these used 7.7 vCPU-minutes."]}}